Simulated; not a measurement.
{"material": "amorphous SiO₂/largely crystalline HfO₂ with an oxide layer of 50% Ca and 50% Pb", "family": "dipole layers between amorphous silica and largely crystalline hafnia", "design": {"dopant": "Ca", "codopant": "Pb", "share": 50}, "added_cations_1e14_per_cm2": {"Ca": 3.63, "Pb": 3.63}, "method": "Learned potentials made this structure. NEP89 quenched the two films, and PET-MAD relaxed them, and then, with every mass set to 25 u, melted the middle of the stack at 5000 K, held it at 3200 K for 4.5 ps, cooled it to 1400 K in 9 ps and then to 100 K, and relaxed it. r²SCAN at 500 eV (PAW, Γ point, dipole correction) then relaxed it for up to 12 steps, towards 0.12 eV/Å. Atoms tagged 0 stayed where the potentials put them, and those tagged 2 moved as one body. The undoped stacks' and crystalline oxides' values were calculated beforehand in the DFT code, with the same PAW files. A threshold shift is the vacuum step of a blank, which is the same stack with a layer of HfO₂, less this stack's.", "check_against_measurements": "This method missed its check: for six elements, differences between mean shifts were 0.32 V off, where 0.25 was allowed and predicting no change gives 0.44. That supports a large change's direction, and not its size. The other quantities are unchecked. No measured shift was compared for Ca. No measured shift was compared for Pb.", "limits": "There is no silicon channel, gate metal or fixed charge, and the layer was put at the interface by hand. The potentials have no explicit long-range electrostatics. PET-MAD's energies favour large dipoles more than r²SCAN's do, so it probably exaggerates differences between layers. The slab's free faces can set its gap. The melt's height is fixed by an assumed volume for each oxide, which the added thickness mostly repeats.", "note": "This is one small glass. Its step scatters from glass to glass by 0.6 to 1.2 V, depending on the layer, so only the mean of many is a prediction. A state's shares are as the DFT code divides it among the atoms, and another division would give other shares.", "zero_of_the_shifts": "The blank only adds HfO₂ to HfO₂, which should shift nothing, yet its vacuum step lies 0.26 ± 0.05 V from that of the stack with no layer, for an unknown cause. So the zero of these shifts is unsure by about that much, and those from the blank were mostly more negative than the measured ones.", "threshold_shift_of_all_cells_V": {"mean": -0.841, "standard_error": 0.073, "cells": 128, "mean_from_the_stack_with_no_layer": -0.576}, "r2SCAN": {"vacuum_step_hafnia_less_silica_eV": -1.982, "slab_gap_eV": 2.898, "highest_filled_state_shares": {"O": 0.95, "Si": 0.04, "Hf": 0.0, "Ca": 0.01, "Pb": 0.0}, "lowest_empty_state_shares": {"O": 0.43, "Si": 0.01, "Hf": 0.12, "Ca": 0.01, "Pb": 0.44}, "threshold_shift_V": 0.812, "largest_force_left_eV_per_angstrom": 0.097, "dopants": {"Ca": {"effective_coordination_number": 4.56, "oxygen_bond_angstrom": 2.324, "share_of_its_oxygens_on_Si": 0.62, "share_of_its_oxygens_on_Hf": 0.38}, "Pb": {"effective_coordination_number": 4.6, "oxygen_bond_angstrom": 2.456, "share_of_its_oxygens_on_Si": 0.13, "share_of_its_oxygens_on_Hf": 0.87}}, "Si_O_Si_bridges": 44, "oxygens_on_one_Si": 7, "O_O_bonds": 0}, "structure_from_the_learned_potentials": {"cell_angstrom": [10.5, 10.5, 29.0], "elements": "O O O O O Si Si O O O O O O O Si O O Si O O O Si Si Si Si O O Si O O O Si O Si O O O O O O O Si O O O Si O Si O O Si Si O O Si O Si O O Si Si O O O Si O Si O O Si O Si Hf Hf Hf Hf Hf O O O O Hf O O Hf O Hf Hf Hf O O O O Hf O Hf O O O O O O O O O O O O O O O Hf Hf O Hf O Hf O O O Hf O Hf O O O O Hf O Hf O Hf Hf Hf O O O O O O O O O Hf Ca Pb O Pb O Pb Ca O Ca Ca O O Pb O O O", "tags": "1110111100111110000111101000101100000110110110000100000100101100011000012121212121222121221112221112222122112112122122121111221111112122122122111111111111111111", "positions_angstrom": [[2.995, 8.529, 12.884], [2.354, 7.909, 10.402], [2.105, 4.447, 9.987], [6.349, 4.383, 5.704], [6.849, 9.192, 8.94], [3.203, 7.46, 11.664], [3.209, 4.671, 11.173], [4.479, 5.23, 10.257], [3.03, 7.819, 6.056], [0.044, 4.913, 8.435], [10.452, 0.332, 9.912], [8.998, 0.363, 12.178], [7.31, 0.997, 10.349], [8.09, 2.893, 12.097], [2.386, 10.09, 13.21], [4.617, 9.996, 6.225], [5.6, 1.878, 5.71], [1.66, 4.864, 8.491], [2.139, 3.711, 7.459], [2.754, 5.991, 12.092], [6.621, 5.548, 11.865], [7.717, 1.317, 11.927], [2.454, 9.079, 9.29], [7.954, 4.515, 5.968], [5.673, 6.172, 10.776], [3.749, 8.804, 8.405], [10.024, 2.492, 7.39], [2.183, 3.877, 5.838], [4.158, 2.087, 10.053], [4.959, 3.397, 7.784], [3.546, 0.558, 12.464], [9.492, 3.498, 11.36], [3.728, 3.622, 5.408], [8.817, 10.15, 6.104], [9.662, 0.844, 5.373], [1.021, 2.878, 5.242], [1.15, 9.013, 8.403], [6.494, 1.059, 12.941], [6.568, 6.697, 9.51], [2.187, 6.271, 7.896], [9.772, 4.991, 11.727], [3.786, 0.715, 10.853], [5.723, 0.973, 8.183], [9.514, 8.418, 9.833], [2.587, 10.464, 10.12], [6.803, 7.678, 8.255], [1.872, 5.429, 5.429], [10.202, 9.527, 8.887], [5.679, 7.827, 7.086], [5.12, 10.277, 10.563], [5.149, 3.364, 6.156], [10.038, 2.383, 5.762], [9.385, 9.998, 7.606], [8.171, 4.303, 7.584], [5.798, 0.552, 6.601], [3.159, 1.274, 7.615], [9.48, 3.697, 8.332], [8.848, 3.365, 5.222], [0.127, 2.324, 11.675], [4.233, 8.568, 6.891], [6.326, 0.081, 9.495], [9.095, 3.222, 9.794], [7.244, 10.468, 6.221], [8.555, 5.945, 5.452], [9.135, 7.288, 6.171], [3.67, 3.568, 12.186], [4.144, 2.124, 8.408], [8.223, 7.359, 7.53], [0.26, 7.228, 6.349], [1.817, 6.752, 6.384], [8.934, 8.699, 5.37], [10.452, 0.707, 11.48], [0.992, 1.33, 23.342], [5.126, 4.804, 19.667], [3.586, 3.08, 22.257], [0.064, 8.358, 19.591], [8.834, 6.58, 22.233], [6.311, 6.543, 19.971], [2.47, 4.828, 21.961], [4.138, 5.043, 17.721], [7.715, 4.831, 21.949], [6.955, 8.024, 15.196], [4.957, 3.084, 23.73], [7.399, 10.074, 23.767], [6.251, 1.328, 23.353], [2.067, 6.462, 16.197], [3.587, 6.582, 22.254], [7.822, 3.041, 18.311], [8.832, 10.08, 22.232], [2.143, 3.077, 23.778], [7.643, 6.541, 16.496], [9.176, 6.665, 20.137], [1.127, 6.299, 19.375], [6.251, 4.83, 23.35], [10.201, 3.079, 23.708], [0.996, 4.827, 23.344], [1.011, 3.038, 19.226], [6.702, 1.0, 18.447], [5.446, 6.574, 15.184], [4.996, 1.336, 21.771], [4.997, 8.33, 21.77], [7.4, 6.58, 23.764], [2.142, 6.58, 23.77], [4.017, 8.116, 17.886], [7.716, 8.329, 21.946], [10.243, 1.333, 21.752], [5.406, 9.289, 14.829], [6.346, 3.105, 19.76], [10.244, 8.334, 21.754], [3.778, 6.554, 20.041], [4.215, 10.114, 19.941], [6.253, 8.327, 23.348], [7.846, 6.612, 18.564], [7.399, 3.081, 23.766], [0.995, 8.331, 23.341], [9.12, 4.802, 18.242], [3.584, 10.083, 22.253], [4.955, 10.083, 23.725], [1.115, 10.232, 19.578], [2.141, 10.08, 23.774], [4.994, 1.573, 19.538], [9.286, 8.213, 18.032], [5.998, 4.969, 16.287], [4.929, 3.683, 15.186], [10.202, 6.581, 23.708], [4.956, 6.581, 23.73], [9.073, 3.016, 20.152], [5.096, 8.201, 19.64], [7.771, 9.74, 16.169], [2.678, 6.616, 18.091], [2.343, 10.015, 14.796], [10.458, 4.67, 19.68], [8.833, 3.081, 22.234], [10.459, 1.399, 19.665], [2.468, 1.332, 21.958], [10.244, 4.828, 21.756], [6.617, 4.929, 18.231], [2.471, 8.334, 21.96], [4.994, 4.834, 21.771], [3.849, 3.179, 20.158], [10.2, 10.086, 23.707], [7.715, 1.329, 21.955], [1.338, 8.295, 17.906], [8.076, 10.08, 18.125], [5.721, 3.649, 12.915], [2.683, 10.221, 17.836], [6.778, 8.576, 18.626], [3.11, 3.287, 16.411], [4.15, 1.798, 17.752], [0.183, 7.739, 16.059], [5.833, 9.324, 12.62], [9.094, 9.986, 20.029], [8.768, 6.936, 11.4], [3.633, 7.94, 15.158], [7.596, 8.049, 13.393], [4.841, 7.509, 11.41], [6.149, 0.954, 15.484], [7.288, 3.312, 16.419], [1.009, 10.382, 12.426], [9.255, 1.372, 18.044]]}, "structure_after_r2SCAN": {"cell_angstrom": [10.5, 10.5, 29.0], "elements": "O O O O O Si Si O O O O O O O Si O O Si O O O Si Si Si Si O O Si O O O Si O Si O O O O O O O Si O O O Si O Si O O Si Si O O Si O Si O O Si Si O O O Si O Si O O Si O Si Hf Hf Hf Hf Hf O O O O Hf O O Hf O Hf Hf Hf O O O O Hf O Hf O O O O O O O O O O O O O O O Hf Hf O Hf O Hf O O O Hf O Hf O O O O Hf O Hf O Hf Hf Hf O O O O O O O O O Hf Ca Pb O Pb O Pb Ca O Ca Ca O O Pb O O O", "tags": "1110111100111110000111101000101100000110110110000100000100101100011000012121212121222121221112221112222122112112122122121111221111112122122122111111111111111111", "positions_angstrom": [[3.131, 8.545, 12.791], [2.384, 7.879, 10.369], [2.148, 4.48, 9.983], [6.349, 4.383, 5.704], [6.836, 9.166, 8.974], [3.282, 7.446, 11.598], [3.2, 4.629, 11.226], [4.593, 5.061, 10.407], [3.03, 7.819, 6.056], [0.044, 4.913, 8.435], [10.48, 0.318, 9.909], [9.026, 0.372, 12.145], [7.388, 1.006, 10.246], [8.19, 2.903, 12.057], [2.446, 10.044, 13.16], [4.617, 9.996, 6.225], [5.6, 1.878, 5.71], [1.66, 4.864, 8.491], [2.139, 3.711, 7.459], [2.821, 6.003, 12.091], [6.794, 5.566, 11.794], [7.785, 1.349, 11.818], [2.456, 9.081, 9.284], [7.954, 4.515, 5.968], [5.755, 6.125, 10.755], [3.749, 8.804, 8.405], [10.024, 2.492, 7.39], [2.183, 3.877, 5.838], [4.167, 2.106, 10.06], [4.959, 3.397, 7.784], [3.546, 0.586, 12.466], [9.614, 3.479, 11.358], [3.728, 3.622, 5.408], [8.817, 10.15, 6.104], [9.662, 0.844, 5.373], [1.021, 2.878, 5.242], [1.15, 9.013, 8.403], [6.497, 1.129, 12.739], [6.539, 6.615, 9.418], [2.187, 6.271, 7.896], [9.944, 4.952, 11.741], [3.799, 0.727, 10.857], [5.723, 0.973, 8.183], [9.511, 8.414, 9.807], [2.608, 10.445, 10.145], [6.803, 7.678, 8.255], [1.872, 5.429, 5.429], [10.202, 9.527, 8.887], [5.679, 7.827, 7.086], [5.142, 10.315, 10.538], [5.149, 3.364, 6.156], [10.038, 2.383, 5.762], [9.385, 9.998, 7.606], [8.171, 4.303, 7.584], [5.798, 0.552, 6.601], [3.159, 1.267, 7.637], [9.48, 3.697, 8.332], [8.848, 3.365, 5.222], [0.22, 2.28, 11.671], [4.233, 8.568, 6.891], [6.345, 0.089, 9.465], [9.161, 3.211, 9.803], [7.244, 10.468, 6.221], [8.555, 5.945, 5.452], [9.135, 7.288, 6.171], [3.559, 3.507, 12.257], [4.139, 2.132, 8.414], [8.223, 7.359, 7.53], [0.26, 7.228, 6.349], [1.817, 6.752, 6.384], [8.934, 8.699, 5.37], [10.5, 0.67, 11.477], [1.757, 1.472, 22.859], [5.877, 4.921, 19.198], [4.352, 3.222, 21.774], [0.792, 8.5, 19.113], [9.6, 6.722, 21.751], [7.044, 6.683, 19.478], [3.236, 4.971, 21.479], [4.859, 5.152, 17.306], [8.48, 4.973, 21.466], [7.481, 8.19, 14.885], [5.723, 3.226, 23.248], [8.165, 10.216, 23.284], [7.017, 1.47, 22.87], [2.734, 6.406, 15.87], [4.353, 6.724, 21.772], [8.556, 3.178, 17.833], [9.598, 10.222, 21.75], [2.909, 3.22, 23.296], [8.284, 6.667, 16.036], [9.897, 6.801, 19.65], [1.851, 6.436, 19.015], [7.017, 4.972, 22.868], [10.967, 3.222, 23.226], [1.762, 4.969, 22.861], [1.737, 3.185, 18.726], [7.408, 1.115, 17.957], [6.001, 6.665, 14.861], [5.762, 1.478, 21.289], [5.762, 8.472, 21.288], [8.166, 6.722, 23.282], [2.908, 6.722, 23.288], [4.734, 8.196, 17.422], [8.482, 8.471, 21.464], [11.009, 1.475, 21.27], [5.856, 9.376, 14.635], [7.087, 3.218, 19.282], [11.01, 8.476, 21.271], [4.522, 6.685, 19.594], [4.96, 10.245, 19.469], [7.019, 8.469, 22.866], [8.563, 6.754, 18.079], [8.165, 3.223, 23.284], [1.761, 8.473, 22.859], [9.852, 4.935, 17.739], [4.35, 10.225, 21.771], [5.721, 10.225, 23.243], [1.84, 10.384, 19.064], [2.907, 10.222, 23.292], [5.716, 1.695, 19.046], [10.015, 8.368, 17.556], [6.639, 5.061, 15.86], [5.488, 3.769, 14.826], [10.968, 6.723, 23.226], [5.721, 6.724, 23.248], [9.814, 3.164, 19.673], [5.828, 8.339, 19.154], [8.427, 9.874, 15.712], [3.381, 6.717, 17.726], [2.405, 9.853, 14.752], [11.172, 4.804, 19.194], [9.598, 3.223, 21.751], [11.19, 1.54, 19.173], [3.234, 1.474, 21.476], [11.01, 4.97, 21.273], [7.362, 5.042, 17.768], [3.236, 8.476, 21.478], [5.76, 4.977, 21.288], [4.596, 3.312, 19.679], [10.965, 10.228, 23.225], [8.481, 1.471, 21.473], [2.088, 8.385, 17.475], [8.815, 10.215, 17.624], [5.78, 3.595, 12.573], [3.39, 10.336, 17.308], [7.501, 8.727, 18.148], [3.636, 3.499, 16.028], [4.862, 1.943, 17.262], [0.91, 7.83, 15.566], [6.082, 9.341, 12.428], [9.833, 10.145, 19.556], [8.898, 6.871, 11.313], [4.204, 7.915, 14.895], [7.913, 8.148, 13.037], [4.916, 7.467, 11.339], [6.64, 1.203, 15.318], [7.904, 3.354, 15.971], [1.033, 10.307, 12.426], [9.974, 1.517, 17.56]]}, "run_times": ["melt and quench of 2 cells with the learned potential PET-MAD, 64 runs (160 atoms): 2,418 to 5,605 s each on 4 vCPUs (AMD EPYC, Intel Xeon).", "r²SCAN relaxation, 128 runs (160 atoms): 101 to 1,026 s each on 16 vCPUs (AMD EPYC, Intel Xeon).", "HSE06 single point, 4 runs (160 atoms): 413 to 654 s each on 16 vCPUs (AMD EPYC)."]}